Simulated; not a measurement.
{"formula": "Na3VOS3", "space_group": "Cmc2_1", "property": "Seebeck coefficient against doping and temperature", "of": {"carriers": "holes"}, "method": {"name": "Boltzmann equation at a constant relaxation time, on r²SCAN's bands with spin–orbit coupling", "program": "The DFT code and BoltzTraP2 26.3.1", "known_error": "In our only tests with gaps over 1 eV in r²SCAN, on three oxides and TiCoSb, whose gaps reach 2.2 eV, it fell short of all 14 measured coefficients, typically by a third."}, "notes": ["BoltzTraP2 interpolated the bands from 64 k-points that symmetry leaves distinct, and misses further points near the edges by about 1 meV.", "Each mass is that of one parabolic band with as many holes and the same conductivity or Seebeck coefficient.", "The values without an axis are for grains of all orientations side by side.", "While one sign of carrier conducts, the coefficient depends on how the relaxation time changes with energy, and not on its length. The second set of values has scattering in proportion to the density of states, which in doped crystals missed measurements by more, nearly always falling short, and sometimes had the wrong sign.", "Doping only moves the Fermi level in the static crystal's bands, which is crude at 10²¹ per cm³. Phonon drag and polarons are left out, and whether the crystal can be so doped or so heated isn't calculated.", "The remaining notes are on the crystal's structure and ground state.", "In our tests on thirteen oxides of pentavalent V, the gap in r²SCAN was from 13% narrower than the measured one to 30% wider, and more often wider."], "caution": "Some of these results are doubtful; see the notes after them.", "structure": {"cell": {"a": 9.652, "b": 11.871, "c": 5.87}, "sites": [["Na", "4a", 0, 0.1186, 0], ["Na", "8b", 0.2065, 0.3794, 0.02], ["V", "4a", 0, 0.2965, 0.419], ["O", "4a", 0, 0.3014, 0.1374], ["S", "4a", 0, 0.1187, 0.5158], ["S", "8b", 0.1895, 0.376, 0.5344]], "relaxed_in": "r²SCAN", "starting_structure": "a measured one from the Crystallography Open Database"}, "values": {"net_doping_per_cm3": [1e+18, 1e+19, 1e+20, 1e+21], "seebeck_coefficient_microvolt_per_K": {"300 K": [642, 444, 250, 83], "600 K": [739, 541, 344, 157], "900 K": [797, 598, 401, 210]}, "seebeck_coefficient_with_scattering_by_density_of_states_microvolt_per_K": {"300 K": [573, 375, 183, 14], "600 K": [679, 480, 283, 98], "900 K": [743, 545, 348, 159]}, "seebeck_coefficient_by_axis_microvolt_per_K": {"a": {"300 K": [637, 439, 244, 69], "600 K": [722, 524, 326, 134], "900 K": [776, 578, 380, 187]}, "b": {"300 K": [646, 448, 255, 87], "600 K": [735, 536, 339, 148], "900 K": [791, 593, 395, 204]}, "c": {"300 K": [645, 448, 256, 107], "600 K": [771, 573, 377, 197], "900 K": [828, 630, 432, 240]}}, "conductivity_over_relaxation_time_1e18_per_ohm_m_s": {"300 K": [0.0061, 0.06, 0.57, 3.6], "600 K": [0.0029, 0.028, 0.28, 2.2], "900 K": [0.0018, 0.018, 0.18, 1.6]}, "conductivity_over_relaxation_time_by_axis_1e18_per_ohm_m_s": {"a": {"300 K": [0.0086, 0.086, 0.81, 4.9], "600 K": [0.0037, 0.037, 0.36, 2.7], "900 K": [0.0022, 0.022, 0.21, 1.8]}, "b": {"300 K": [0.0054, 0.054, 0.51, 3.4], "600 K": [0.0026, 0.026, 0.25, 1.9], "900 K": [0.0016, 0.016, 0.16, 1.4]}, "c": {"300 K": [0.0042, 0.042, 0.39, 2.5], "600 K": [0.0023, 0.023, 0.22, 1.9], "900 K": [0.0017, 0.017, 0.17, 1.6]}}, "fermi_level_below_the_valence_band_top_eV": {"300 K": [-0.13, -0.07, -0.01, 0.07], "600 K": [-0.35, -0.23, -0.11, 0.02], "900 K": [-0.58, -0.4, -0.22, -0.03]}, "conductivity_mass_in_electron_masses": {"300 K": [4.6, 4.7, 4.9, 7.8], "600 K": [9.9, 9.9, 10, 13], "900 K": [15, 15, 16, 18]}, "seebeck_mass_in_electron_masses": {"300 K": [3.2, 3.2, 3.2, 2.9], "600 K": [3.3, 3.3, 3.3, 3.3], "900 K": [3.5, 3.5, 3.5, 3.5]}, "highest_power_factor_over_relaxation_time_1e10_W_per_m_K2_s": {"300 K": 4.2, "600 K": 5.5, "900 K": 6.9}, "doping_at_that_power_factor_per_cm3": {"300 K": 3e+20, "600 K": 7e+20, "900 K": 1e+21}, "seebeck_coefficient_at_that_power_factor_microvolt_per_K": {"300 K": 175, "600 K": 189, "900 K": 210}, "gap_of_these_bands_eV": 2.18}, "ground_state": {"method": "r²SCAN", "program": "dft", "energy_above_hull_meV_per_atom": 0, "magnetic_order": "none"}, "notes_on_the_results": {"notes": ["The bands have a gap of 2.18 eV, against a gap of 2.18 eV without spin–orbit coupling.", "Within 0.3 eV of their top, the valence bands have maxima at Γ (one valley), at the zone-boundary point k = (0, 0, 0.5) (one valley, 0.14 eV lower) and at the zone-boundary point k = (0, 1, 0) (one valley, 0.27 eV lower). Here k is in the reciprocal axes of the conventional cell. Valleys with a barrier of under 15 meV between them count as one.", "The highest power factor is sought among the dopings of 10¹⁷ to 10²¹ per cm³ that give the coefficient the carriers' own sign, and leave the Fermi level within 0.5 eV of the gap. At 900 K it is still rising at one of those limits."]}, "run_times": {"this_property": ["r²SCAN+SOC single point with band energies, 2 runs (16 atoms, 32 k-points): 24 s (bands at 69 k-points) and 32 s (bands at 27 k-points) on 16 vCPUs.", "BoltzTraP2, band interpolation and Boltzmann transport (16 atoms, 32 bands, 64 irreducible k-points): 5 s on 4 vCPUs (AMD EPYC).", "BoltzTraP2, band interpolation and search for valleys (16 atoms, 32 bands, 64 irreducible k-points): 3 s on 4 vCPUs (AMD EPYC).", "Together these used 15 vCPU-minutes."]}}